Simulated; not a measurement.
{"formula": "Ni2Rh4Sn2B", "space_group": "I4/mmm", "property": "vacancy", "of": {"defect": "Sn vacancy", "ends_as": "Ni on Sn's site, 4.8 Å from a vacancy of Ni", "charge": 0}, "method": {"name": "r²SCAN supercell, relaxed in a fixed cell", "program": "dft", "known_error": "In 25 pure metals the vacancy's energy was 0.3 eV from the measured one on average and up to 1.1 eV off; no alloy or metallic compound was checked, and of magnetic compounds only two oxides, whose O vacancies were 0.3 and 0.9 eV too high."}, "notes": ["It is in a ferromagnetic supercell of 54 atoms that repeats every 9.5 Å.", "In the compound the chemical potential of Sn is at most its element's, and wherever it is lower, the vacancy costs less by as much.", "The values leave out spin–orbit coupling."], "caution": "The crystal's structure or ground state is in some doubt; see the notes after the results.", "values": {"formation_energy_with_its_atom_put_in_its_element_eV": 2.93, "the_same_with_no_atom_moved_eV": 3.56, "element_as": "grey Sn (space group Fd-3m)", "change_of_net_moment_muB": 3.2}, "structure": {"cell": {"a": 5.669, "c": 7.611}, "sites": [["Ni", "4e", 0, 0, 0.2592], ["Rh", "8h", 0.2547, 0.2547, 0], ["Sn", "4d", 0, 0.5, 0.25], ["B", "2a", 0, 0, 0]], "relaxed_in": "r²SCAN", "starting_structure": "a calculated one from the Alexandria database"}, "ground_state": {"method": "r²SCAN", "program": "dft", "energy_above_hull_meV_per_atom": 9, "magnetic_order": "ferromagnetic", "kind_of_order_is_decided_in_this_method": false}, "notes_on_the_results": {"notes": ["Relaxing moves the nearest atoms: 8 Rh by 0.05 Å inwards on average; 4 Ni by 0.04 Å inwards. One Ni atom moves into the empty site and leaves its own, so the defect is an antisite, 4.8 Å from a vacancy of Ni. The distances that shorten by 0.4 Å or more, to under 3.6 Å, are 2 Ni–Rh from 4.88 to 2.71 Å, 2 Ni–Rh from 7.32 to 2.71 Å, 2 Ni–Rh from 6.10 to 2.71 Å, 1 Ni–Ni from 3.95 to 2.79 Å, 2 Ni–Ni from 5.53 to 2.79 Å, 1 Ni–Ni from 6.91 to 2.80 Å and 3 more, which may include new bonds.", "A learned potential (PET-OMat) gave DFT its first guess, and found no other low minimum by pushing the atoms around this vacancy. The potential also relaxed nearby atoms of other elements into the empty site. Only its lowest result was a further starting structure for DFT, with one Ni moved in from 4.8 Å away, though the nearest Ni lies at 2.8 Å. That led to the lowest form. A form with the site still empty could persist behind a barrier, which wasn't calculated. Such a search can miss a still lower form. Also relaxed: the same site from its first guess, 0.46 eV higher (its largest move is B's 0.07 Å).", "The remaining notes are on the crystal's structure and ground state.", "The magnetic order is undecided, since the lowest states are too close to rank with confidence. DFT often gives a metal weak moments that the real one lacks, so this one's may not be real."]}, "run_times": {"this_property": ["The learned potential PET-OMat, relaxations of a supercell with a vacancy (53 atoms, 1 defect position): 27 s on 16 vCPUs (Intel Xeon).", "r²SCAN relaxation in a fixed cell (53 atoms, 3×3×3 k-mesh, spin-polarised, 4 steps): 3.0 min on 16 vCPUs (Intel Xeon).", "r²SCAN single point, 3 runs (spin-polarised): from 57 s (9 atoms, 1,152 k-points) to 9.7 min (53 atoms, 192 k-points) on 16 vCPUs (Intel Xeon), summing to 13 min.", "r²SCAN single point (9 atoms, 162 k-points, spin-polarised): 30 s on 4 vCPUs (Intel Xeon).", "r²SCAN relaxation in a fixed cell, 2 runs (3×3×3 k-mesh, spin-polarised): 22 min (54 atoms, 5 steps) and 26 min (53 atoms, 4 steps) on 16 vCPUs (Intel Xeon).", "r²SCAN single point, 3 runs (53 atoms, 3×3×3 k-mesh, spin-polarised): 2.1 to 4.2 min each on 16 vCPUs (Intel Xeon), summing to 10 min.", "r²SCAN single point (53 atoms, 192 k-points, spin-polarised): 9.9 min on 32 vCPUs (Intel Xeon).", "Together these used 25 vCPU-hours.", "Its runs, timed or not, include those on the perfect crystal, but not any shared ones behind its element's energy.", "Besides those, the learned potential PET-OMat, relaxations with an atom of another element moved into the empty site: 8 min on 16 vCPUs (AMD EPYC), for 64 vacancies at once."]}}